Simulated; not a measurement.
{"formula": "Mg5Tl2", "space_group": "Ibam", "property": "optical response and colour of a metal", "method": {"name": "r²SCAN", "program": "dft", "known_error": "In our tests on 21 metals, its reflectance near 633 nm missed the measured one by 4 percentage points in the median, but by 19 to 28 in copper, TiN and AuAl₂, and in an earlier test by 38 in VN."}, "notes": ["The spectrum is that of independent particles, without local fields or spin–orbit coupling. The free electrons' damping isn't calculated, but taken as 0.1 eV. The transitions between bands are smeared by 0.1 eV, and their lifetimes, which would smooth peaks and dips, are left out.", "A reflectance is a flat surface's at normal incidence, and the colour is that of its mirror reflection in daylight. They and ε are means over polarisations. The film is free-standing and has that mean ε, and the sunlight is AM1.5G. The sphere is far smaller than the wavelength, and a value for a range is a mean over photon energy.", "The lowest plasmon is taken as the first energy at which ε₁ rises through zero with an ε₂ under 2, or under 5 if that zero is sharp. The strongest peak of energy loss can lie far higher. Over 8 eV ε₁ often grazes zero, so the plasmon can be many eV wide, and another zero could have counted. Its energy hasn't been tested against measurement."], "values": {"unscreened_plasma_energy_of_free_electrons_eV": 5.15, "least_unscreened_plasma_energy_over_polarisations_eV": 4.89, "polarisation_of_plasmon_and_onset": "none, as they are those of the mean ε", "lowest_plasmon_eV": 10.99, "interband_onset_eV": null, "reflectance_percent": {"450 nm": 78, "550 nm": 79, "633 nm": 78, "650 nm": 78}, "permittivity_at_633_nm": {"ε1": -30, "ε2": 33}, "interband_ε2": {"0.5 eV": 50, "0.75 eV": 29, "1 eV": 33, "1.25 eV": 54, "1.5 eV": 72, "2 eV": 30, "3 eV": 9.8, "5 eV": 1.7}, "plasmonic_quality_−ε1/ε2_at_633_nm": 0.89, "colour_CIELAB": {"L*": 91, "a*": 0, "b*": 1, "C*": 1}, "sunlight_absorbed_by_an_opaque_piece_percent": 26, "daylight_through_a_10_nm_film_percent": 13, "width_of_hyperbolic_range_eV": 0.0, "absorption_of_a_small_sphere_in_water_um2_per_um3": {"400 to 700 nm": 7.9, "700 to 1350 nm": 2.3}, "mean_interband_ε2_from_800_to_2500_nm": 45}, "structure": {"cell": {"a": 7.288, "b": 14.119, "c": 6.243}, "sites": [["Mg", "4a", 0, 0, 0.25], ["Mg", "8g", 0, 0.2318, 0.25], ["Mg", "8j", 0.1641, 0.4114, 0], ["Tl", "8j", 0.2313, 0.6216, 0]], "relaxed_in": "r²SCAN", "starting_structure": "a calculated one from the Materials Project"}, "ground_state": {"method": "r²SCAN", "program": "dft", "energy_above_hull_meV_per_atom": 0, "magnetic_order": "none"}, "notes_on_the_results": {"notes": ["The free electrons' plasma energy is 5.15 eV (4.9 along a, 5.4 along b and 5.1 along c). The mean ε₁ first rises through zero at 0.90 eV, but with an ε₂ of 32 that is too damped to count as a plasmon. The lowest zero that is sharp, or has little loss, is the plasmon at 10.99 eV.", "Up to 8 eV, the mean ε₂ of the transitions between bands has a local peak of 73 at 1.5 eV. It is already over 1 at 0.3 eV, the lowest energy that is looked at, so no onset is given. A clear window, in which it stays under 1 just above the plasmon, is looked for only where the plasmon lies under 5 eV.", "At 633 nm, depending on the polarisation, it reflects 80% along a, 76% along b and 80% along c, a contrast of 4 points.", "The absorption of a small sphere of it in water has no strong, clear peak between 0.5 and 5 eV, but rises to 139 μm² per μm³ by 5 eV. The sphere's plasmon needs ε₁ near −3.5 and a small ε₂.", "From 0.86 eV to 0.99 eV, ε₁ is negative for one polarisation and positive for another, and that is the widest of several such stretches. But to count as hyperbolic it has to be larger in size than ε₂ in both, and no such range is 0.05 eV wide. Within that stretch it comes nearest at 0.91 eV, where ε is 8.3 + 38i along a, −7.3 + 36i along b and 1.5 + 23i along c."]}, "run_times": {"this_property": ["r²SCAN single point with independent-particle optics (14 atoms, 200 k-points, 90 empty bands): 43 min on 4 vCPUs (AMD EPYC)."]}}